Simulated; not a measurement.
{"formula": "Sr5Ir3O12", "space_group": "P-62m", "property": "vacancy", "of": {"defect": "Ir vacancy", "ends_as": "Sr on Ir's site, 4.1 Å from a vacancy of Sr", "charge": 0}, "method": {"name": "r²SCAN supercell, relaxed in a fixed cell", "program": "dft", "known_error": "In 25 pure metals the vacancy's energy was 0.3 eV from the measured one on average and up to 1.1 eV off; no alloy or metallic compound was checked, and of magnetic compounds only two oxides, whose O vacancies were 0.3 and 0.9 eV too high."}, "notes": ["It is in a ferrimagnetic supercell of 60 atoms that repeats every 9.8 Å.", "In the compound the chemical potential of Ir is at most its element's, and wherever it is lower, the vacancy costs less by as much.", "The values leave out spin–orbit coupling.", "The remaining notes are on the crystal's structure and ground state.", "Without a U, r²SCAN can turn an insulating oxide or halide with moments into a metal.", "The magnetic orders were compared without spin–orbit coupling, which is strong on Ir, and can change which is lowest.", "r²SCAN can give a metal moments that are too large, or that the real one lacks, and can choose the wrong order."], "caution": "Some of these results are doubtful; see the notes after them.", "structure": {"cell": {"a": 9.874, "c": 3.279}, "sites": [["Sr", "2c", "1/3", "2/3", 0], ["Sr", "3f", 0.2805, 0, 0], ["Ir", "3g", 0.6647, 0, 0.5], ["O", "3f", 0.5409, 0, 0], ["O", "3f", 0.7905, 0, 0], ["O", "6k", 0.214, 0.4416, 0.5]], "relaxed_in": "r²SCAN", "starting_structure": "a guess, made by putting other elements into another crystal's structure, and relaxing or resizing it with learned potentials"}, "values": {"formation_energy_with_its_atom_put_in_its_element_eV": 3.23, "the_same_with_no_atom_moved_eV": 8.29, "element_as": "fcc Ir (space group Fm-3m)", "change_of_net_moment_muB": 1.0}, "ground_state": {"method": "r²SCAN", "program": "dft", "energy_above_hull_meV_per_atom": 0, "magnetic_order": "ferrimagnetic", "kind_of_order_is_decided_in_this_method": false}, "notes_on_the_results": {"notes": ["A magnetic order or a slight distortion makes its Ir atoms unlike, and this is the cheapest that was calculated.", "Relaxing moves the nearest atoms: 6 O by 0.28 to 0.62 Å outwards. One Sr atom moves into the empty site and leaves its own, so the defect is an antisite, 4.1 Å from a vacancy of Sr. The distances that shorten by 0.4 Å or more, to under 3.6 Å, are 2 O–Sr from 4.63 to 2.30 Å, 1 O–Sr from 4.17 to 2.39 Å, 2 Sr–Sr from 4.86 to 3.59 Å, 1 Ir–Sr from 4.13 to 3.32 Å, 1 O–Sr from 5.04 to 2.62 Å, 1 Ir–Sr from 6.21 to 3.40 Å and 4 more, which may include new bonds.", "The defect shifts the Fermi level of so small a cell, so the energy can lie 0.5 eV above a lone defect's.", "A learned potential (PET-OMat) gave DFT its first guesses, and found no other low minimum by pushing the atoms around this vacancy. The potential also relaxed nearby atoms of other elements into the empty site. Only its lowest result was a further starting structure for DFT, with one Sr moved in from 4.1 Å away, though the nearest Sr lies at 3.5 Å. That led to the lowest form. No run began with a new bond between the anions around the site that the Sr left, which might lower the form with the moved Sr. A form with the site still empty could persist behind a barrier, which wasn't calculated. Such a starting structure might lower another site too. Such a search can miss a still lower form. Also relaxed: another Ir, 0.66 eV higher (its largest move is O's 0.66 Å); Ir from its first guess, 0.66 eV higher (its largest move is O's 0.66 Å). Part of that comparison is only on the relaxation's coarser k-points.", "The remaining notes are on the crystal's structure and ground state.", "The magnetic order is undecided, since the lowest states are too close to rank with confidence."]}, "run_times": {"this_property": ["The learned potential PET-OMat, relaxations of a supercell with a vacancy (59 atoms, 2 defect positions): 91 s on 16 vCPUs (AMD EPYC).", "r²SCAN relaxation in a fixed cell, 4 runs (59 atoms, 3×3×3 k-mesh, spin-polarised): from 70 s (7 steps) to 2.1 min (6 steps) on 16 vCPUs (AMD EPYC), summing to 6.6 min.", "r²SCAN single point, 4 runs (spin-polarised): from 60 s (59 atoms, 3×3×3 k-mesh) to 3.9 min (59 atoms, 6×6×6 k-mesh) on 16 vCPUs (AMD EPYC), summing to 7.2 min.", "r²SCAN single point (20 atoms, 81 k-points, spin-polarised): 37 s on 4 vCPUs (AMD EPYC).", "r²SCAN relaxation in a fixed cell, 2 runs (3×3×3 k-mesh, spin-polarised): 3.3 min (59 atoms, 6 steps) and 4.4 min (60 atoms, 5 steps) on 16 vCPUs (Intel Xeon).", "r²SCAN single point (59 atoms, 6×6×6 k-mesh, spin-polarised): 5.1 min on 16 vCPUs (Intel Xeon).", "r²SCAN single point (59 atoms, 3×3×3 k-mesh, spin-polarised): 8.0 min on 4 vCPUs (Intel Xeon).", "Together these used 8.1 vCPU-hours.", "Its runs, timed or not, include those on the perfect crystal, but not any shared ones behind its element's energy.", "Besides those, the learned potential PET-OMat, relaxations with an atom of another element moved into the empty site: 6 min on 16 vCPUs (AMD EPYC), for 64 vacancies at once."]}}